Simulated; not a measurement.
{"formula": "NiIr", "space_group": "P4/mmm", "property": "orbital make-up of the electronic states", "method": {"name": "r²SCAN, with Löwdin's projections of the states", "program": "our DFT code", "known_error": "In our tests on 61 crystals, our DFT code and VASP agreed within 0.05 eV on a centre and 1 point on a share nine times in ten, but another choice of orbitals often changes a share by 10 to 60% of itself, and typically moves a centre by 0.1 eV, or by 0.3 for an early metal's d and 0.7 for a metal's p."}, "notes": ["Our DFT code projects the states on free atoms' orbitals, made orthogonal by Löwdin's method, and our own script averages over energy, so counts and shares are approximate.", "A shell's centre is the mean energy of the middle 80% of its filled states, over all its element's atoms, and its marks are the means around their 10% and 90% points. Its count includes its share of the bonds, so a formally empty shell has one too.", "Energies are from the Fermi level, and states are counted down to −12 eV. A shell may have gaps between its marks, so its centre is a mean and needn't be a level. Weight in a distant band can pull a mark far out, and the centre too.", "Densities of states are of both spins, and are converged to about 5%, except beside narrow peaks and in dips. Those at the Fermi level are averaged over about 0.1 eV, so beside a steep edge they take in its tail.", "The rest of the states lies in shells that aren't named, such as most elements' outer s, or in no orbital, as between the atoms. Most metals' empty p shells aren't projected on, so their neighbours' counts and shares take in part of that weight.", "These states are calculated without spin–orbit coupling, which would split Ir 5d."], "caution": "The crystal's structure or ground state is in some doubt; see the notes after the results.", "values": {"filled_shells": {"Ni 3d": {"electrons_per_atom": 8.7, "centre_eV": -2.27, "lower_mark_eV": -4.7, "upper_mark_eV": -0.7}, "Ir 5d": {"electrons_per_atom": 8.0, "centre_eV": -3.59, "lower_mark_eV": -6.1, "upper_mark_eV": -0.7}}, "states_at_the_fermi_level_per_eV_per_atom": 0.86, "mean_states_per_eV_per_atom_in_ranges_from_the_fermi_level": {"−1.5 to 0 eV": 1.47, "−0.3 to 0 eV": 1.07, "0 to 0.3 eV": 0.87, "0 to 1.5 eV": 0.86}, "shares_at_the_fermi_level_percent": {"Ir 5d": 57, "Ni 3d": 35, "the rest": 8}, "states_at_the_fermi_level_per_eV_per_atom_of_its_element": {"Ni 3d": 0.6, "Ir 5d": 0.99}}, "structure": {"cell": {"a": 2.653, "c": 3.541}, "sites": [["Ni", "1a", 0, 0, 0], ["Ir", "1d", 0.5, 0.5, 0.5]], "relaxed_in": "r²SCAN", "starting_structure": "a calculated one from the Alexandria database"}, "ground_state": {"method": "r²SCAN", "program": "our DFT code", "energy_above_hull_meV_per_atom": 71, "magnetic_order": "antiferromagnetic"}, "notes_on_the_results": {"notes": ["Within 1.5 eV of the Fermi level the density of states, per eV and atom and averaged over about 0.1 eV, is highest (1.88) at −0.70 eV. Within 1.5 eV of the Fermi level it is lowest (0.28) at the upper end of that range.", "The remaining notes are on the crystal's structure and ground state.", "The crystal lies 71 meV per atom above another structure of this formula, one from Alexandria in space group I4_1/amd.", "DFT often gives a metal weak moments that the real one lacks, so this one's may not be real.", "Spin–orbit coupling takes the ground state's largest spin moment from 0.54 to 0.37 μB."]}, "run_times": {"this_property": ["Our DFT code, r²SCAN single point with density of states (4 atoms, 11×11×11 k-mesh, 20×20×20 k-mesh for the density of states, spin-polarised): 16 s on 16 vCPUs (AMD EPYC)."]}}